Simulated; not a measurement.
{"formula": "Bi12TiO20", "space_group": "I23", "property": "relaxed structure and ground state", "method": {"name": "HSEsol", "program": "dft", "in_general": "The crystal is relaxed with density functional theory in a plane-wave PAW code, using HSEsol, a hybrid of PBEsol with a quarter of exact exchange at short range, with spin. DFT starts from a learned potential's guess (PET-MAD or PET-OMat) where that lies near the starting structure, and from the starting structure too where the guess goes far. A few collinear magnetic orders are tried wherever a moment survives, and the relaxation keeps the starting symmetry unless such an order lowers it. All this is at 0 K, for perfectly ordered crystals, without zero-point energy, spin–orbit coupling, a Hubbard U or long-range dispersion forces. Here r²SCAN relaxes each crystal first and searches its magnetic orders. HSEsol then relaxes it again on a coarser k-mesh, and its energy is corrected to the usual mesh by the change that r²SCAN shows between the two. In HSE06, where we tested it, that leaves an error of about 2 meV per atom in an insulator, and up to 20 in a metal. Where both functionals give a crystal no moments and a gap of over 0.15 eV, and r²SCAN shows that the coarser mesh displaces its structure, that is corrected in the same way.", "caveats": ["Spin–orbit coupling, which is left out, may narrow this gap. In our tests on 266 insulators with bismuth, pooled over methods from PBE and r²SCAN to hybrids and G₀W₀, it took 0.45 eV off the gap in the median, and up to 1.7.", "HSEsol keeps HSE06's screening length, which HSE06's authors chose partly by its agreement with 13 solids' measured band gaps, and this crystal may have been among them."]}, "values": {"volume_Å3_per_atom": 15.61, "density_g_per_cm3": 9.27, "formation_energy_eV_per_atom": -1.37, "band_gap_eV": 3.47, "least_direct_gap_eV": 3.92, "magnetic_order": "none"}, "structure": {"cell": {"a": 10.099}, "sites": [["Bi", "24f", 0.0161, 0.176, 0.3192], ["Ti", "2a", 0, 0, 0], ["O", "8c", 0.1927, 0.1927, 0.1927], ["O", "8c", 0.3966, 0.3966, 0.3966], ["O", "24f", 0.0126, 0.3663, 0.7471]], "relaxed_in": "HSEsol", "starting_structure": "a calculated one from the Materials Project", "before_relaxation": {"space_group": "I23", "cell": {"a": 10.18}, "sites": [["Bi", "24f", 0.0148, 0.1766, 0.3195], ["Ti", "2a", 0, 0, 0], ["O", "8c", 0.1941, 0.1941, 0.1941], ["O", "8c", 0.3961, 0.3961, 0.3961], ["O", "24f", 0.0114, 0.3679, 0.7515]]}}, "notes_on_the_results": {"notes": ["Relaxed Bi₁₂TiO₂₀: space group I23, 33 atoms in the primitive cell, 15.61 Å³ per atom, 9.27 g/cm³", "Neighbours: Bi has 5 O (3 at 2.06 to 2.20 and 2 at 2.57 to 2.60 Å) [1 more O at 3.09 Å]. Ti has 4 O at 1.81 Å [TiO₄ tetrahedron]. O1 has 3 Bi at 2.20 Å. O2 has 1 Ti at 1.81 Å and 3 Bi at 2.60 Å. O3 has 3 Bi (1 at 2.06, 1 at 2.19 and 1 at 2.57 Å, the nearest two 121° apart). The shortest Bi–Bi distance is 3.57 Å and Bi–Ti 3.69 Å.", "Formation energy: −1.370 eV per atom, from rhombohedral Bi (space group R-3m), ω-Ti (space group P6/mmm, ferrimagnetic in the lowest state that our search found in HSEsol, unlike the real metal; HSEsol puts this form 27 meV per atom lower than hcp Ti) and O₂ molecules.", "Magnetism: no moments.", "r²SCAN had relaxed the crystal to 16.16 Å³ per atom.", "Band gap (HSEsol): 3.47 eV, indirect, from Γ to H. The least direct gap is 3.92 eV, at a point near k = (0.6, 0, 0). Spin–orbit coupling, which is left out, may narrow this gap. In our tests on 266 insulators with bismuth, pooled over methods from PBE and r²SCAN to hybrids and G₀W₀, it took 0.45 eV off the gap in the median, and up to 1.7. On this structure r²SCAN's gap is 2.91 eV, and its least direct gap is 3.33 eV. Here k is in the reciprocal axes of the conventional cell."]}, "run_times": {"this_calculation": ["The learned potential PET-MAD, first guess at the structure, which DFT may not use (33 atoms): 13 s on 4 vCPUs (AMD EPYC).", "r²SCAN single point, 2 runs (33 atoms, 3×3×3 k-mesh): 11 s and 33 s (spin-polarised) on 4 vCPUs (AMD EPYC).", "r²SCAN single point (33 atoms, 5×5×5 k-mesh): 18 s on 16 vCPUs (Intel Xeon).", "r²SCAN relaxation, 2 runs (33 atoms): 12 s (3×3×3 k-mesh, 6 steps) and 15 s (5×5×5 k-mesh, 2 steps) on 16 vCPUs (AMD EPYC).", "HSEsol relaxation (33 atoms, 3×3×3 k-mesh, 7 steps): 15 min on 16 vCPUs (AMD EPYC).", "r²SCAN single point with band energies, 2 runs (33 atoms, 3×3×3 k-mesh): 33 s (bands at 37 k-points) and 34 s (bands at 25 k-points) on 16 vCPUs (Intel Xeon).", "HSEsol single point with band energies (33 atoms, 3×3×3 k-mesh, bands at 2 k-points): 1.7 min on 16 vCPUs (AMD EPYC).", "Together these used 5.0 vCPU-hours."]}}